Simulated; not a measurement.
{"property": "binding of a point defect to a dislocation", "host": "GaP", "host_structure": "zinc-blende", "dislocation": "perfect 60° dislocation", "burgers_vector": "1/2⟨110⟩, 3.86 Å long", "line": "⟨110⟩", "glide_plane": "{111}", "core": "P core", "form": "glide set, with a 5/7 ring and a single period (rings as seen along the line)", "defect": "P vacancy", "series": ["Substitutes for P, and its vacancy, at the perfect 60° dislocation (P core) in GaP, by defect", "P vacancy at the dislocations of GaP, by dislocation"], "definition": "The defect's energy in the perfect crystal less that at its best place found at the core, each over the same cell without it, so that a positive value means attraction. The defect is defined by the atoms added and removed, and may take any shape. The main value has the Fermi level at the middle of each method's own gap, and on each side the charge that HSE06 makes stable there, among those found. The cores' own bands keep their filling.", "cell": "A periodic cell of 576 atoms, 15.4 Å long along the line, has two straight dislocations of opposite sign. Each lies 19 Å from the nearest other, and the cell was strained to cancel its mean stress, except along the line. They were begun undissociated, and the cell is too small for widely split partials. The two cores are chemically unlike, and can carry opposite charges, which shifts each one's electrostatic potential. One dislocation takes the defect.", "method": "Plane-wave PAW DFT in our DFT code, at 0 K, with no vibrations or spin–orbit coupling. Every run has a cutoff of 330 eV (the middle of its fade, and below the program's default for many elements) and Gaussian smearing of 0.01 eV. r²SCAN relaxed the structures, at its own lattice. The values in HSE06 and a dielectric-dependent r²SCAN hybrid (10.7% exact exchange, which is 1/ε∞ in r²SCAN) are single points on those. Each supercell's energy follows our DFT code's search for lower electronic states, magnetic ones included. The reference is a perfect supercell of 576 atoms with the same length along the line. Forces are under 0.02 eV/Å, at the k-point (¼, ¼, ¼). Charged cells have Kumagai and Oba's correction, with r²SCAN's static permittivity (a mean of 11.4), and the two cells are aligned by the potential at the atoms farthest from the cores. A charge counts only where our own test finds its carriers bound to the defect, and not spread through the cell or along a core. A carrier that only a hybrid's own relaxation would trap is missed.", "search": "At the core the learned potential PET-MAD made 57 relaxations, from unlike sites and from random leaps. At each charge of the main search another learned potential relaxed 37 starts. In 128 more in all, a neighbour had filled the vacancy. DFT relaxed 36 structures: the lowest of those and some sites picked for their strain or bonding, and at other charges its own lowest and some with a bond opened. The perfect crystal was searched likewise, with 26 in DFT.", "known_errors": "This kind of calculation missed its small check against measurements. In Si, r²SCAN binds neutral O 44% and neutral B 90% more strongly than measured, and neutral Au 53% more weakly, though measurements average over sites. A weaker check of sites, mostly against images of nitride alloys, passed with 9 of 10: in eight cases in GaN, AlN and diamond (four from one experiment) r²SCAN puts the solute on the observed side of the core, as its size alone would, and in GaN it picks the dislocation that gathers more Al, but not the one that gathers more Mg. Binding energies in other hosts, and the charge levels, are unchecked. In 15 repeats, a cell with 1.8 times the atoms changed r²SCAN's binding by 0.025 eV (3%) on average, and by up to 0.08 eV (20%) for a charged dopant in GaAs. In 5, a longer line changed it by 0.016 eV (1%) on average. In 29 random cases, two searches from different seeds, one twice as wide and neither with exchanges of atoms, gave main values within 0.05 eV in 25. For a vacancy and an interstitial in SiC they differed by 0.6 and 0.7 eV (19 and 66%). In 6 cases the energy at some charge differed by over 0.1 eV, so the other charges and the levels are less sure. On 67 bindings in 14 semiconductors, r²SCAN in VASP differed by 0.024 eV (2%) on average, and at most by 0.18 eV (43%), for Cu in InP. That leaves out five in which VASP ended in another spin state, and those in which it gave no value. In 58 tests of r²SCAN, PBEsol and RPBE on small cells, these settings gave forces within 0.5% of those at 600 eV with the default cores.", "doubts": ["A charged defect's binding here includes the electrostatic potential of a charged line, which depends on the distance to the other core, and in a real crystal on its screening."], "charge": {"at_the_core": 1, "in_the_perfect_crystal": 1}, "binding_energy_eV": {"r²SCAN": 2.69, "HSE06": 2.72, "dielectric-dependent r²SCAN hybrid": 2.76}, "agreement": "All find attraction. They span 0.07 eV, or 3% of their mean size.", "by_charge": {"+3": {"r²SCAN at the core": "1 P + 1 Ga at 1.66–2.45 Å from the defect's middle, 0.0 μB, but not stable while the clean core is neutral, so the core itself may hold these carriers", "r²SCAN in the perfect crystal": "4 Ga at 2.87–2.88 Å from the defect's middle, 0.0 μB, and metastable, as freeing carriers to a band gains 0.21 eV"}, "+2": {"r²SCAN at the core": "1 P + 1 Ga at 1.84–2.50 Å from the defect's middle, 1.0 μB, but not stable while the clean core is neutral, so the core itself may hold these carriers", "r²SCAN in the perfect crystal": "4 Ga at 2.62–2.65 Å from the defect's middle, 1.0 μB, and metastable, as freeing carriers to a band gains 0.16 eV"}, "+1": {"r²SCAN at the core": "1 P + 2 Ga at 1.76–2.12 Å from the defect's middle, 0.0 μB", "r²SCAN in the perfect crystal": "4 Ga at 2.08–2.62 Å from the defect's middle, 0.0 μB", "binding_eV": {"r²SCAN": 2.69, "HSE06": 2.72}}, "0": {"r²SCAN at the core": "2 Ga + 1 P at 1.81–2.03 Å from the defect's middle, 1.0 μB", "r²SCAN in the perfect crystal": "4 Ga at 2.04–2.27 Å from the defect's middle, 1.0 μB", "binding_eV": {"r²SCAN": 2.78}}, "−1": {"r²SCAN at the core": "2 Ga + 1 P at 1.89–2.18 Å from the defect's middle, 0.0 μB", "r²SCAN in the perfect crystal": "4 Ga at 2.02 Å from the defect's middle, 0.0 μB", "binding_eV": {"r²SCAN": 2.76, "HSE06": 2.73}}, "−2": {"r²SCAN at the core": "not calculated", "r²SCAN in the perfect crystal": "4 Ga at 1.92–1.93 Å from the defect's middle, 1.0 μB"}, "−3": {"r²SCAN at the core": "changes the other dislocation's bonds, probably by passing carriers to it", "r²SCAN in the perfect crystal": "3 P + 1 Ga at 2.14–2.21 Å from the defect's middle, 0.0 μB"}}, "charge_levels": {"about": "Transitions between the charges that count, in eV above the perfect crystal's valence edge, so with no shallow, hydrogen-like ones. HSE06 has only the charges that r²SCAN makes stable, or nearly so, in or near its gap, at the core or in the crystal. The core's are given only within the window in which the clean core stays neutral, as judged by the clean array's bands and by opening or forming a bond to trap two carriers, with like trials of one. Here it's narrowed by a deeper trap, which separate runs found by relaxing a guest's charged form without the guest.", "r²SCAN": {"crystal's_gap": 1.85, "in_the_perfect_crystal": {"+1/−1": 0.86, "−1/−3": 1.53}, "window": [0.46, 1.11], "at_the_core": {"+1/−1": 0.82}, "binding_eV_with_the_Fermi_level_at_the_window's_ends": [2.69, 2.76]}, "HSE06": {"crystal's_gap": 2.23, "in_the_perfect_crystal": {"+3/+1": 0.17, "+1/−1": 1.14, "−1/−3": 1.91}, "window": [0.76, 1.51], "at_the_core": {"+1/−1": 1.13}, "binding_eV_with_the_Fermi_level_at_the_window's_ends": [2.72, 2.73]}}, "by_place": {"about": "r²SCAN's binding at each unlike place that it relaxed, with the charge +1 there and in the perfect crystal. A vacancy that hopped has no volume here.", "columns": ["x from the core's middle (Å)", "y", "the clean site's volume (% over the crystal's)", "nearest atoms", "binding (eV)"], "rows": [[0.8, -0.3, 6.5, "1 P + 2 Ga at 1.76–2.12 Å from the defect's middle", 2.69], [0.8, -0.3, null, "1 P + 1 Ga at 2.03–2.58 Å from the defect's middle", 2.23], [0.8, -0.3, 6.5, "1 P + 1 Ga at 2.03–2.58 Å from the defect's middle", 2.23], [0.8, -0.3, 6.5, "2 Ga + 1 P at 1.89–2.38 Å from the defect's middle", 2.12], [-1.2, -0.2, -6.0, "1 P + 1 Ga at 1.85–2.09 Å from the defect's middle", 1.66], [-4.3, 0.0, 0.2, "2 Ga at 2.02–2.16 Å from the defect's middle", 1.6], [10.0, 9.5, 0.2, "2 Ga at 2.02–2.05 Å from the defect's middle", 0.02, "between the dislocations"]]}, "structures_in_r²SCAN": {"about": "Of the main states. Atoms are given in Å from the middle of the defect, with z along the line, and at the core y normal to {111}. The crystal's nearest neighbours are 2.36 Å apart.", "clean_core": {"period_ang": 3.86, "in_7.71_ang_of_line": {"rings_of_3_4_5_or_7_atoms": {"5": 2, "7": 6}, "atoms_without_their_four_usual_neighbours": {"P bonded to 2 Ga and 1 P": 2, "P bonded to 3 Ga and 1 P": 2}}, "shortest_and_longest_bonds_ang": {"Ga–P": [2.29, 2.52], "P–P": [2.21, 2.21]}, "least_and_greatest_bond_angle_deg": [85, 137]}, "at_the_core": {"ang_from_the_core's_middle": 0.9, "side": "level with its middle", "clean_site's_Voronoi_volume_percent_over_the_crystal's": 6.5, "clean_site's_neighbours": {"Ga": 2, "P": 1}, "electron's_potential_energy_at_the_clean_site_over_the_far_atoms'_eV": 0.43, "nearest_atoms": "1 P + 2 Ga at 1.76–2.12 Å from the defect's middle", "ang_off_its_site": 0.74, "host_atoms_that_moved_over_0.3_bonds": 1, "moment_added_to_the_cell_muB": 0.0, "charge_correction_eV": 0.08, "atoms": ["P -1.66 0.05 -0.59", "Ga 1.76 0.42 0.30", "Ga 0.66 -1.88 0.74", "Ga -2.61 0.93 1.36", "P 1.39 2.98 -0.05", "Ga -2.48 -2.13 -0.75", "P -1.43 -2.95 1.12", "P 3.06 0.14 -1.72", "P 1.53 -2.96 -1.24", "Ga -2.87 0.99 -2.27", "P -1.82 0.00 3.47", "P 3.30 0.14 2.17", "Ga 0.50 -2.37 -3.29"]}, "in_the_perfect_crystal": {"nearest_atoms": "4 Ga at 2.08–2.62 Å from the defect's middle", "ang_off_its_site": 0.0, "host_atoms_that_moved_over_0.3_bonds": 0, "moment_added_to_the_cell_muB": 0.0, "charge_correction_eV": 0.07, "atoms": ["Ga -1.00 0.59 1.73", "Ga -0.05 -2.09 0.10", "Ga 2.45 0.86 0.02", "Ga -1.25 0.86 -2.14", "P -1.08 3.02 1.87", "P 1.06 -3.04 -1.84", "P -3.30 -0.02 1.90", "P -2.21 -3.10 0.01", "P 0.00 -0.02 3.81", "P 1.09 -3.10 1.93", "P 3.33 -0.01 -1.94", "P 2.21 3.16 0.00", "P -1.10 3.16 -1.92", "P 0.02 -0.01 -3.87", "P 3.35 -0.02 1.96", "P -3.37 -0.02 -1.92"]}}, "run_times": ["r²SCAN relaxation of the host alone in the dipole's cell, with a search for lower electronic states, in our DFT code (576 atoms): 45 s on one H100.", "a search of a defect's sites and shapes, with the learned potential PET-MAD, 2 runs (576 atoms): 414 to 468 s each on 16 vCPUs (AMD EPYC, AMD EPYC 9755).", "r²SCAN relaxation of the defect in the dipole's cell, with a search for lower electronic states, in our DFT code, 36 runs (575 atoms): 43 to 207 s each on one H100.", "relaxations with a learned potential, and not DFT, 21 runs (575 atoms): 4 to 12 s each on one shared H100.", "HSE06 single point of the defect in the dipole's cell, with a search for lower electronic states, in our DFT code, 4 runs (575 atoms): 87 to 99 s each on one H100.", "HSE06 single point of the host alone in the dipole's cell, with a search for lower electronic states, in our DFT code (576 atoms): 85 s on one H100.", "r²SCAN relaxation of carriers that the clean core traps, in the dipole's cell, with a search for lower electronic states, in our DFT code, 8 runs (576 atoms): 46 to 149 s each on one H100.", "r²SCAN relaxation of the host after the guest has left, in the dipole's cell, with a search for lower electronic states, in our DFT code, 2 runs (576 atoms): 64 s each on one H100.", "HSE06 single point of carriers that the clean core traps, in the dipole's cell, with a search for lower electronic states, in our DFT code, 2 runs (576 atoms): 87 to 97 s each on one H100.", "dielectric-dependent r²SCAN hybrid single point of the defect in the dipole's cell, with a search for lower electronic states, in our DFT code (575 atoms): 115 s on one H100.", "dielectric-dependent r²SCAN hybrid single point of the host alone in the dipole's cell, with a search for lower electronic states, in our DFT code (576 atoms): 116 s on one H100.", "r²SCAN relaxation of the host alone in the perfect supercell, with a search for lower electronic states, in our DFT code (576 atoms): 35 s on one H200.", "r²SCAN relaxation of the defect in the perfect supercell, with a search for lower electronic states, in our DFT code, 26 runs (575 atoms): 41 to 197 s each on one H100.", "HSE06 single point of the defect in the perfect supercell, with a search for lower electronic states, in our DFT code, 5 runs (575 atoms): 85 to 93 s each on one H100.", "HSE06 single point of the host alone in the perfect supercell, with a search for lower electronic states, in our DFT code (576 atoms): 79 s on one H200.", "dielectric-dependent r²SCAN hybrid single point of the defect in the perfect supercell, with a search for lower electronic states, in our DFT code (575 atoms): 118 s on one H100.", "dielectric-dependent r²SCAN hybrid single point of the host alone in the perfect supercell, with a search for lower electronic states, in our DFT code (576 atoms): 112 s on one H200."]}